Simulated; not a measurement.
{"formula": "Cs2OsBrCl5", "space_group": "I4mm", "property": "band gap", "method": {"name": "HSE06, without phonons or spin–orbit coupling", "program": "dft", "known_error": "In our one test on a magnet of a 4d or 5d metal HSE06's gap was about 2 eV wider than the measured one, and in 44 magnetic insulators of 3d metals it missed by 0.7 eV on average."}, "notes": ["Whether the gap is direct is judged in the zone of the magnetic cell, which is twice as large as the crystal's primitive cell and folds its bands.", "Spin–orbit coupling, which is left out, may change this gap.", "The remaining notes are on the crystal's structure and ground state.", "The magnetic orders were compared without spin–orbit coupling, which is strong on Os, and can change which is lowest.", "r²SCAN+rVV10 can choose the wrong magnetic order, or give one to a crystal that really has none."], "caution": "The crystal's structure or ground state is in some doubt; see the notes after the results.", "structure": {"cell": {"a": 7.235, "c": 10.18}, "sites": [["Cs", "4b", 0, 0.5, 0], ["Os", "2a", 0, 0, 0.2498], ["Br", "2a", 0, 0, 0.004], ["Cl", "2a", 0, 0, 0.4822], ["Cl", "8c", 0.2288, 0.2288, 0.25]], "relaxed_in": "r²SCAN+rVV10", "starting_structure": "a calculated one from the Alexandria database"}, "values": {"band_gap_eV": 1.49, "gap_type": "direct", "least_direct_gap_eV": 1.49, "band_gap_with_spin_orbit_eV": null}, "ground_state": {"method": "r²SCAN+rVV10", "program": "dft", "energy_above_hull_meV_per_atom": 2, "band_gap_eV": 0.33, "band_gap_with_spin_orbit_eV": 0.41, "magnetic_order": "antiferromagnetic", "kind_of_order_is_decided_in_this_method": false}, "notes_on_the_results": {"notes": ["HSE06 with spin–orbit coupling isn't set up here for magnets. The change that the coupling makes in r²SCAN+rVV10 would leave a gap of 1.57 eV, but what it does to this partly filled shell there needn't hold in HSE06.", "The remaining notes are on the crystal's structure and ground state.", "The magnetic order is undecided, since the lowest states are too close to rank with confidence.", "By the formula's charges, its Os has four 5d electrons, and in an octahedron spin–orbit coupling usually leaves such an ion with no moment (J = 0). So the real crystal may well have no moments on Os, and no order of them. In our tests K₂OsBr₆ and Ba₂YIrO₆ kept their moments even with the coupling, though both are really non-magnetic (Warzanowski et al., doi:10.1103/PhysRevB.108.125120, 2023; and Hammerath et al., arXiv:1707.06027, 2017)."]}, "run_times": {"this_property": ["HSE06 single point with band energies (18 atoms, 15 k-points, bands at 5 k-points, spin-polarised): 47 s on 16 vCPUs (AMD EPYC)."]}}